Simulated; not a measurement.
{"formula": "SrAg4Au2", "space_group": "Cmmm", "property": "orbital make-up of the electronic states", "method": {"name": "r²SCAN, with Löwdin's projections of the states", "program": "our DFT code", "known_error": "In our tests on 61 crystals, our DFT code and VASP agreed within 0.05 eV on a centre and 1 point on a share nine times in ten, but another choice of orbitals often changes a share by 10 to 60% of itself, and typically moves a centre by 0.1 eV, or by 0.3 for an early metal's d and 0.7 for a metal's p."}, "notes": ["Our DFT code projects the states on free atoms' orbitals, made orthogonal by Löwdin's method, and our own script averages over energy, so counts and shares are approximate.", "A shell's centre is the mean energy of the middle 80% of its filled states, over all its element's atoms, and its marks are the means around their 10% and 90% points. Its count includes its share of the bonds, so a formally empty shell has one too.", "Energies are from the Fermi level, and states are counted down to −12 eV. A shell may have gaps between its marks, so its centre is a mean and needn't be a level. Weight in a distant band can pull a mark far out, and the centre too.", "Densities of states are of both spins, and are converged to about 5%, except beside narrow peaks and in dips. Those at the Fermi level are averaged over about 0.1 eV, so beside a steep edge they take in its tail.", "The empty d shell of Sr is projected on for the shares, and not for the counts.", "The d shell of Sr is wide enough to take in part of the neighbours' states, so its weight at the Fermi level can be too high.", "These states are calculated without spin–orbit coupling, which would split Au 5d."], "caution": "Some of these results are doubtful; see the notes after them.", "values": {"filled_shells": {"Ag 4d": {"electrons_per_atom": 9.9, "centre_eV": -4.69, "lower_mark_eV": -6.0, "upper_mark_eV": -3.3}, "Au 5d": {"electrons_per_atom": 9.8, "centre_eV": -4.55, "lower_mark_eV": -5.9, "upper_mark_eV": -3.2}}, "states_at_the_fermi_level_per_eV_per_atom": 0.31, "mean_states_per_eV_per_atom_in_ranges_from_the_fermi_level": {"−1.5 to 0 eV": 0.25, "−0.3 to 0 eV": 0.28, "0 to 0.3 eV": 0.32, "0 to 1.5 eV": 0.36}, "shares_at_the_fermi_level_percent": {"Sr 4d": 20, "Ag 4d": 7, "Au 5d": 5, "the rest": 68}, "states_at_the_fermi_level_per_eV_per_atom_of_its_element": {"Sr 4d": 0.44, "Ag 4d": 0.038, "Au 5d": 0.054}}, "structure": {"cell": {"a": 4.156, "b": 17.061, "c": 4.156}, "sites": [["Sr", "2a", 0, 0, 0], ["Ag", "4i", 0, 0.309, 0], ["Ag", "4j", 0, 0.1911, 0.5], ["Au", "4j", 0, 0.4205, 0.5]], "relaxed_in": "r²SCAN", "starting_structure": "a calculated one from the Alexandria database"}, "ground_state": {"method": "r²SCAN", "program": "our DFT code", "energy_above_hull_meV_per_atom": 39, "magnetic_order": "none"}, "notes_on_the_results": {"notes": ["Within 1.5 eV of the Fermi level the density of states, per eV and atom and averaged over about 0.1 eV, is highest (0.43) at +1.30 eV. Within 1.5 eV of the Fermi level it is lowest (0.20) at the lower end of that range.", "The rest of the states lies in shells that aren't named, such as most elements' outer s, or in no orbital, as between the atoms. At the Fermi level it is so large that the named shells are a poor description. Most metals' empty p shells aren't projected on, so their neighbours' counts and shares take in part of that weight."]}, "run_times": {"this_property": ["Our DFT code, r²SCAN single point with density of states, 2 runs (7 atoms, 9×9×9 k-mesh, 16×16×16 k-mesh for the density of states): 32 s each on 16 vCPUs (AMD EPYC).", "Of these, the runs added for the analysis of the shells (methods run: r²SCAN) used 8.5 vCPU-minutes.", "Of these, the runs added for the analysis of the Fermi level (methods run: r²SCAN) used 8.5 vCPU-minutes.", "A calculation may also rest on runs that weren't added for it."]}}